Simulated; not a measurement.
{"subject": "a clean grain boundary", "material": "Nb (bcc)", "boundary": "Σ3 (55-4)/(-1-18)[1-10] asymmetric tilt boundary", "method": "Plane-wave PAW DFT in our DFT code, at 0 K, without vibrations or spin–orbit coupling. The cell is a periodic bicrystal of 65 atoms, with two equivalent boundaries about 13 Å apart. r²SCAN relaxed its atoms (to 0.01 eV/Å, from a shaken start in place of the program's test for saddles) and its third vector, with the other two held at r²SCAN's bulk lattice. The boundary's energy is the bicrystal's excess over the perfect crystal, on the same k-points in the plane. The work of separation is the energy to part one boundary into two faces in the same repeat, so it has no plastic work and no larger reconstruction. The faces are as the cut leaves them, and may keep part of the boundary. r²SCAN relaxed the faces on a coarser mesh, and their energy is on the bicrystal's. The values in PBEsol and RPBE are single points on r²SCAN's structures, scaled evenly to each method's own bulk volume. The bicrystal's mesh has 80 k-points, a Gaussian smearing of 0.15 eV is extrapolated to none, and the smooth cutoff's middle is 450 eV in r²SCAN, 450 eV in PBEsol and 450 eV in RPBE. The search for lower electronic states was on for these energies.", "search": "Potentials only proposed the structures. 1,669 trials, many with annealing, varied the grains' slide and the boundary's number of atoms, in repeats of up to 2 coincidence cells. Most ran on the learned potential NEP89, and the learned potential PET-MAD ranked the best. The first two searches, which were independent, ended on the same energy. r²SCAN relaxed 2 candidates, and this is the lowest that ended soundly, or the simplest within 0.003 J/m² plus 0.7% of it. The cut is the weakest that the potential found among 42 flat and wavy ones, with the two weakest compared in r²SCAN.", "lab_check": "This sort missed its lab check, of clean boundaries in metals. The median of three of our higher-energy boundaries stood for a polycrystal. The energies were measured hot, and ours are at 0 K. Works of separation are unchecked.", "our_tests": "These are of samples from all our crystals. Of 62 boundaries searched again, about three times as long and from other seeds, 4 fell by 3 to 5% in energy and no other by over 1%. In 30, grains 1.7 times as thick changed the energy by 1.3% on average (at most 6.5%), and the excess volume by 0.03 Å (10% of its mean). Relaxing 13 again, with no symmetry and the program's own tolerances and test for saddles, left 12 within 0.5%, while one grain of the other transformed. On six, VASP's r²SCAN was within 3% of our DFT code's in the work of separation, and in the energy within 4%, or 0.003 J/m² for a twin of 0.02.", "geometry": {"disorientation_deg": 60.0, "lower_grain's_directions": {"x": "[1-10]", "y": "[-2-2-5]"}, "r²SCAN_lattice_constants_A": [3.303, 3.303, 3.303], "in_series": ["the misorientation of the (111) twin, on other planes through [1-10], at 64.8° (the plane's inclination to (111))"]}, "boundary_energy_J_m2": {"r²SCAN": 0.588, "PBEsol": 0.644, "RPBE": 0.578}, "work_of_separation_J_m2": {"r²SCAN": 4.46, "PBEsol": 4.7, "RPBE": 3.86}, "agreement": "The methods agree on the sign of the boundary's energy, and span 11% of r²SCAN's value. The methods agree on the sign of the work of separation, and span 19% of r²SCAN's value.", "r²SCAN_plain_faces": {"about": "r²SCAN relaxed the perfect crystal's slab, 14 Å thick or more and in its smallest repeat, at the flat cut on this plane that the potential found weakest. Where the grains' planes differ, it's the mean of their two slabs. The work to those faces is the work of that cleaving less the boundary's energy.", "work_of_cleaving_the_perfect_crystal_J_m2": 5.07, "work_of_separation_to_those_faces_J_m2": 4.48}, "r²SCAN_form": {"about": "A bond joins atoms within 3.99 Å. An atom is disturbed if its nearest shells, of twelve or more atoms, lie, as a root mean square, over a tenth of the shortest bond from their places in either grain. A hole's radius is the distance from its middle to the nearest nucleus. Counts are for one boundary.", "excess_volume_A3_per_A2": 0.07, "repeat_in_coincidence_cells": 1, "repeat's_area_A2": 44.3, "the_boundary's_plane_is": "no mirror or glide plane", "disturbed_atoms_per_nm2": 20.3, "net_bonds_missing_per_nm2": 0.0, "bonds_cut_in_separation_per_nm2": 60.9, "shortest_distances_A": {"bicrystal": {"Nb–Nb": 2.55}, "bulk": {"Nb–Nb": 2.86}}, "roomiest_hole's_radius_A": {"bicrystal": 2.0, "bulk": 1.85}}, "r²SCAN_sites": {"about": "The 12 most disturbed of the boundary's unlike sites, and then the bulk's.", "columns": ["element", "height_over_the_boundary_A", "in_each_repeat", "bonds", "shortest_bond_A", "mean_bond_A", "voronoi_volume_A3", "bader_charge_e"], "rows": [["Nb", -0.72, 1, 12, 2.55, 2.96, 17.1, -0.25], ["Nb", 0.54, 1, 14, 2.55, 3.09, 17.5, -0.12], ["Nb", -0.01, 1, 14, 2.77, 3.06, 18.5, 0.07], ["Nb", 0.67, 1, 16, 2.79, 3.22, 19.6, 0.07], ["Nb", -0.7, 1, 15, 2.81, 3.18, 19.5, 0.05], ["Nb", 1.18, 1, 14, 2.77, 3.07, 18.7, 0.09], ["Nb", -1.33, 1, 14, 2.86, 3.05, 18.3, 0.06], ["Nb", 1.8, 1, 13, 2.61, 3.0, 17.3, -0.1], ["Nb", -1.68, 1, 14, 2.6, 3.1, 17.8, -0.13], ["Nb", 2.37, 1, 14, 2.77, 3.06, 18.3, 0.06], ["Nb", -2.53, 1, 14, 2.82, 3.05, 18.5, 0.09], ["Nb", -2.14, 1, 14, 2.82, 3.07, 18.4, 0.02], ["Nb", "bulk", null, 14, 2.86, 3.05, 18.0, 0.0]]}, "r²SCAN_other_forms": [{"repeat_in_coincidence_cells": 2, "boundary_energy_J_m2": 0.688, "excess_volume_A3_per_A2": 0.1}], "r²SCAN_structure": {"about": "The relaxed bicrystal, in Cartesian Å. One boundary lies at z = 13.29, and the other at about 0.", "cell": [[4.672, 0.0, 0.0], [2.336, 9.488, 0.0], [2.336, 4.407, 26.574]], "atoms": ["Nb 4.67 7.43 0.13", "Nb 2.34 9.04 0.82", "Nb 2.34 3.19 0.84", "Nb 4.67 4.89 1.44", "Nb 2.34 0.77 1.80", "Nb 2.34 6.34 2.26", "Nb 4.67 2.28 2.65", "Nb 4.67 7.76 2.98", "Nb 2.34 3.72 3.55", "Nb 7.01 9.20 3.81", "Nb 4.67 5.17 4.29", "Nb 2.34 1.13 4.66", "Nb 2.34 6.64 5.06", "Nb 4.67 2.54 5.52", "Nb 4.67 8.08 5.85", "Nb 2.34 4.01 6.32", "Nb 7.01 9.49 6.70", "Nb 4.67 5.48 7.08", "Nb 2.34 1.41 7.55", "Nb 2.34 6.95 7.88", "Nb 4.67 2.85 8.34", "Nb 4.67 8.36 8.75", "Nb 2.34 4.32 9.11", "Nb 7.01 9.78 9.59", "Nb 4.67 5.77 9.85", "Nb 2.34 1.73 10.42", "Nb 2.34 7.21 10.75", "Nb 4.67 3.15 11.15", "Nb 4.67 8.71 11.61", "Nb 2.34 4.60 11.96", "Nb 4.67 6.30 12.56", "Nb 7.01 9.94 12.58", "Nb 4.67 11.55 13.28", "Nb 4.67 4.09 13.83", "Nb 7.01 6.90 13.96", "Nb 4.67 9.05 14.47", "Nb 7.01 11.29 15.08", "Nb 2.34 4.21 15.34", "Nb 4.67 6.55 15.66", "Nb 7.01 8.80 16.10", "Nb 4.67 11.13 16.59", "Nb 4.67 3.98 16.96", "Nb 7.01 6.26 17.29", "Nb 4.67 8.55 17.72", "Nb 7.01 10.82 18.20", "Nb 2.34 3.66 18.59", "Nb 4.67 5.99 18.94", "Nb 7.01 8.22 19.39", "Nb 4.67 10.50 19.81", "Nb 4.67 3.40 20.17", "Nb 7.01 5.67 20.59", "Nb 4.67 7.90 21.04", "Nb 7.01 10.24 21.39", "Nb 4.67 12.56 21.78", "Nb 4.67 5.35 22.26", "Nb 7.01 7.64 22.69", "Nb 4.67 9.92 23.02", "Nb 7.01 12.26 23.39", "Nb 7.01 5.09 23.88", "Nb 4.67 7.35 24.32", "Nb 7.01 9.69 24.64", "Nb 4.67 12.09 24.89", "Nb 4.67 4.85 25.50", "Nb 7.01 6.99 26.02", "Nb 4.67 9.81 26.15"]}, "run_times": ["search for the boundary's low forms, on the learned potential NEP89 (in LAMMPS) and the learned potential PET-MAD, 2 runs: 280 to 414 s each on 16 vCPUs (AMD EPYC, Intel Xeon).", "r²SCAN relaxation of the bulk, in our DFT code (1 atoms): 16 s on 16 vCPUs (AMD EPYC).", "r²SCAN relaxation of one form of the boundary, with single points of it and of the perfect crystal, in our DFT code, 2 runs (65 to 126 atoms): 534 to 1,530 s each on 16 vCPUs (AMD EPYC 9755, Intel Xeon 6975P-C).", "r²SCAN single points of the bicrystal and the perfect crystal, in our DFT code (65 atoms): 4,791 s on 16 vCPUs (Intel Xeon).", "search for the weakest cut, on the learned potential PET-MAD (65 atoms): 42 s on 16 vCPUs (AMD EPYC).", "r²SCAN relaxation and single point of the cleaved cell, in our DFT code, 4 runs (35 to 65 atoms): 834 to 2,231 s each on 16 vCPUs (AMD EPYC, Intel Xeon).", "PBEsol relaxation of the bulk, in our DFT code (1 atoms): 12 s on 16 vCPUs (AMD EPYC).", "PBEsol single points of the bicrystal and the perfect crystal, in our DFT code (65 atoms): 1,600 s on 16 vCPUs (Intel Xeon).", "PBEsol single point of the cleaved cell, in our DFT code (65 atoms): 2,238 s on 16 vCPUs (Intel Xeon).", "RPBE relaxation of the bulk, in our DFT code (1 atoms): 12 s on 16 vCPUs (AMD EPYC).", "RPBE single points of the bicrystal and the perfect crystal, in our DFT code (65 atoms): 2,844 s on 16 vCPUs (Intel Xeon).", "RPBE single point of the cleaved cell, in our DFT code (65 atoms): 643 s on 16 vCPUs (Intel Xeon).", "r²SCAN single points of the bicrystal and the perfect crystal, in our DFT code (126 atoms): 2,377 s on 32 vCPUs (AMD EPYC).", "search for the perfect crystal's weakest flat cut, on the learned potential PET-MAD (35 atoms): 25 s on 8 vCPUs (AMD EPYC)."]}